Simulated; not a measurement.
{"formula": "La3Ir3O11", "space_group": "Pn-3", "property": "vacancy", "of": {"defect": "La vacancy", "site": ["La", "4b", 0, 0, 0], "charge": 0}, "method": {"name": "r²SCAN supercell, relaxed in a fixed cell", "program": "dft", "known_error": "In 25 pure metals the vacancy's energy was 0.3 eV from the measured one on average and up to 1.1 eV off; no alloy or metallic compound was checked, and of magnetic compounds only two oxides, whose O vacancies were 0.3 and 0.9 eV too high."}, "notes": ["It is in a ferrimagnetic supercell of 68 atoms that repeats every 9.5 Å.", "In the compound the chemical potential of La is at most its element's, and wherever it is lower, the vacancy costs less by as much.", "An element's sites are numbered in the order in which the structure lists them.", "The values leave out spin–orbit coupling.", "The remaining notes are on the crystal's structure and ground state.", "Without a U, r²SCAN can turn an insulating oxide or halide with moments into a metal.", "The magnetic orders were compared without spin–orbit coupling, which is strong on Ir, and can change which is lowest.", "r²SCAN can give a metal moments that are too large, or that the real one lacks, and can choose the wrong order."], "caution": "Some of these results are doubtful; see the notes after them.", "structure": {"origin_choice": 2, "cell": {"a": 9.501}, "sites": [["La", "4b", 0, 0, 0], ["La", "8e", 0.3863, 0.3863, 0.3863], ["Ir", "12g", 0.0926, 0.75, 0.25], ["O", "8e", 0.1444, 0.1444, 0.1444], ["O", "12f", 0.614, 0.25, 0.25], ["O", "24h", 0.042, 0.0852, 0.747]], "relaxed_in": "r²SCAN", "starting_structure": "a measured one from the Crystallography Open Database"}, "values": {"formation_energy_with_its_atom_put_in_its_element_eV": 10.57, "the_same_with_no_atom_moved_eV": 11.99, "element_as": "double hcp La (space group P6_3/mmc)", "change_of_net_moment_muB": null}, "ground_state": {"method": "r²SCAN", "program": "dft", "energy_above_hull_meV_per_atom": 0, "magnetic_order": "ferrimagnetic", "kind_of_order_is_decided_in_this_method": false}, "notes_on_the_results": {"notes": ["Of the sites that DFT relaxed, the cheapest is La1.", "Relaxing moves the nearest atoms: 8 O by 0.09 Å outwards.", "It changes the crystal's net moment by −0.80 μB. The supercell loses most of its net moment, so a lone defect's effect on the moment may be very different.", "A learned potential (PET-OMat) gave DFT its first guesses, and found no other low minimum by pushing the atoms around this vacancy. Also relaxed: La2, 0.22 eV higher (its largest move is O's 0.21 Å); another La2, 0.22 eV higher (its largest move is O's 0.21 Å). That comparison is only on the relaxation's coarser k-points.", "The remaining notes are on the crystal's structure and ground state.", "The magnetic order is undecided, since the lowest states are too close to rank with confidence.", "Spin–orbit coupling takes the ground state's largest spin moment from 0.44 to 0.14 μB."]}, "run_times": {"this_property": ["The learned potential PET-OMat, relaxations of a supercell with a vacancy (67 atoms, 3 defect positions): 86 s on 16 vCPUs (Intel Xeon).", "r²SCAN relaxation in a fixed cell, 4 runs (3×3×3 k-mesh, spin-polarised, 5 steps): from 84 s (67 atoms) to 1.9 min (68 atoms) on 16 vCPUs (AMD EPYC), summing to 6.2 min.", "r²SCAN single point, 6 runs (spin-polarised): from 44 s (68 atoms, 3×3×3 k-mesh) to 10 min (67 atoms, 250 k-points) on 16 vCPUs (AMD EPYC), summing to 18 min.", "Together these used 6.8 vCPU-hours.", "Its runs, timed or not, include those on the perfect crystal, but not any shared ones behind its element's energy."]}}